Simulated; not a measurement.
{"formula": "C11H10O4", "space_group": "P-1", "property": "spin–orbit splittings at the band edges", "method": {"name": "r²SCAN with spin–orbit coupling", "program": "dft", "known_error": "In our tests on 11 semiconductors with no atom heavier than tellurium, r²SCAN's split-off energies were typically 5% under the measured ones (in Carrier and Wei, arXiv:cond-mat/0403409), while its gaps are usually too narrow, and its spin splittings have had only one test against measurement (Sakano et al., arXiv:1205.3005)."}, "notes": ["The bands, and so the gap, were made self-consistent with spin–orbit coupling, with no atom moved.", "The crystal has an inversion, which with time reversal keeps every level twofold, so no band's spins are split.", "Coordinates of k are in the reciprocal axes of the conventional cell.", "The remaining notes are on the crystal's structure and ground state.", "In a crystal of molecules, the gap in r²SCAN+rVV10 was typically 35 to 45% narrower than by G₀W₀ in our tests."], "values": {"r²SCAN_gap_without_the_coupling_eV": 2.32, "r²SCAN_gap_with_the_coupling_eV": 2.32, "valence_top_at": "zone-boundary point k = (0.5, 0, 0)", "conduction_bottom_at": "zone-boundary point k = (0, 0, 0.5)", "valence_spin_splitting_meV": 0, "valence_spin_splitting_coefficient_α_eV_Å": 0, "conduction_spin_splitting_meV": 0, "conduction_spin_splitting_coefficient_α_eV_Å": 0}, "structure": {"cell": {"a": 4.764, "b": 8.86, "c": 11.639, "alpha": 111.36, "beta": 91.62, "gamma": 95.35}, "sites": [["C", "2i", -0.0072, 0.093, 0.3382], ["C", "2i", 0.0018, 0.27, 0.3571], ["C", "2i", 0.2023, 0.0212, 0.7365], ["C", "2i", 0.2348, 0.685, 0.0337], ["C", "2i", 0.2157, 0.049, 0.4072], ["C", "2i", 0.2237, 0.3247, 0.2856], ["C", "2i", 0.2674, 0.2233, 0.1639], ["C", "2i", 0.3798, 0.4773, 0.3388], ["C", "2i", 0.3852, 0.5645, 0.8449], ["C", "2i", 0.4206, 0.4641, 0.7256], ["C", "2i", 0.4645, 0.2822, 0.102], ["H", "2i", 0.0447, 0.344, 0.4554], ["H", "2i", 0.037, 0.7398, 0.0376], ["H", "2i", 0.2067, 0.7078, 0.6709], ["H", "2i", 0.2012, 0.1488, 0.7506], ["H", "2i", 0.152, 0.103, 0.1204], ["H", "2i", 0.2826, 0.6619, 0.1177], ["H", "2i", 0.3679, -0.0115, 0.7858], ["H", "2i", 0.297, 0.3468, 0.6814], ["H", "2i", 0.3506, 0.5532, 0.4336], ["H", "2i", 0.372, 0.8772, 0.4403], ["O", "2i", 0.2146, 0.5349, 0.9286], ["O", "2i", 0.2139, 0.8927, 0.3867], ["O", "2i", 0.3891, 0.1552, 0.4803], ["O", "2i", 0.4616, 0.792, 0.0163]], "relaxed_in": "r²SCAN+rVV10", "starting_structure": "a measured one from the Crystallography Open Database"}, "ground_state": {"method": "r²SCAN+rVV10", "program": "dft", "energy_above_hull_meV_per_atom": 249, "magnetic_order": "none"}, "notes_on_the_results": {"notes": ["Without the coupling, neither edge is a threefold level that lies clear of the other bands, so no split-off energy is given.", "The remaining notes are on the crystal's structure and ground state.", "Its volume ends 6% smaller than in the measured structure from which it began. The calculation leaves out thermal and zero-point expansion."]}, "run_times": {"this_property": ["r²SCAN single point, 2 runs (50 atoms): 8 s (24 k-points) and 21 s (96 k-points) on 16 vCPUs (AMD EPYC).", "r²SCAN single point with band energies, 2 runs (50 atoms, 24 k-points): 10 s (bands at 30 k-points) and 25 s (bands at 115 k-points) on 16 vCPUs (AMD EPYC).", "r²SCAN+SOC single point with band energies (50 atoms, 24 k-points, with a search for the band edges over many further k-points): 18 s on 16 vCPUs (AMD EPYC).", "Together these used 22 vCPU-minutes."]}}